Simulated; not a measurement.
{"formula": "Ca2Fe2O5", "space_group": "Pnma", "property": "relaxed structure and ground state", "method": {"name": "PBEsol", "program": "dft", "in_general": "The crystal is relaxed with density functional theory in a plane-wave PAW code, using PBEsol, a GGA functional, with spin. DFT starts from a learned potential's guess (PET-MAD or PET-OMat) where that lies near the starting structure, and from the starting structure too where the guess goes far. A few collinear magnetic orders are tried wherever a moment survives, and the relaxation keeps the starting symmetry unless such an order lowers it. All this is at 0 K, for perfectly ordered crystals, without zero-point energy, spin–orbit coupling, a Hubbard U or long-range dispersion forces.", "caveats": ["The ground state's runs didn't search the filling of the open d or f shell, so a state of lower energy, perhaps with a gap, may have been missed."]}, "values": {"volume_Å3_per_atom": 12.04, "density_g_per_cm3": 4.16, "formation_energy_eV_per_atom": -2.123, "band_gap_eV": 0.09, "least_direct_gap_eV": 0.15, "magnetic_order": "antiferromagnetic", "net_spin_moment_μB_per_formula_unit": 0.0, "largest_atomic_spin_moment_μB": 3.38}, "structure": {"cell": {"a": 5.391, "b": 14.609, "c": 5.505}, "sites": [["Ca", "8d", 0.0309, 0.1096, 0.4826], ["Fe", "4a", 0, 0, 0], ["Fe", "4c", 0.0526, 0.25, 0.9393], ["O", "4c", 0.3936, 0.25, 0.8671], ["O", "8d", 0.0267, 0.6397, 0.9241], ["O", "8d", 0.2246, 0.5188, 0.2738]], "relaxed_in": "PBEsol", "starting_structure": "a measured one from the Crystallography Open Database", "before_relaxation": {"space_group": "Pnma", "cell": {"a": 5.425, "b": 14.784, "c": 5.593}, "sites": [["Ca", "8d", 0.0184, 0.1079, 0.4769], ["Fe", "4a", 0, 0, 0], ["Fe", "4c", 0.0538, 0.25, 0.9346], ["O", "4c", 0.4035, 0.25, 0.8797], ["O", "8d", 0.0267, 0.641, 0.9226], ["O", "8d", 0.2371, 0.5162, 0.2625]]}}, "measured": ["Measured at 300 K: a = 5.425 Å, b = 14.784 Å and c = 5.593 Å (Kagomiya et al., Physical Chemistry Chemical Physics, 2017; COD 7229416). The relaxed volume is 3.4% smaller. In the measured cell, the relaxed fractional coordinates put every atom within 0.10 Å of its measured place."], "notes_on_the_results": {"notes": ["Relaxed Ca₂Fe₂O₅: space group Pnma, 36 atoms in the primitive cell, 12.04 Å³ per atom, 4.16 g/cm³", "Neighbours: Ca has 7 O (6 at 2.30 to 2.46 and 1 at 2.87 Å) [1 more O at 3.06 Å]. Fe1 has 6 O (2 at 1.95, 2 at 1.96 and 2 at 2.09 Å) [FeO₆ octahedron]. Fe2 has 4 O (2 at 1.83, 1 at 1.88 and 1 at 1.89 Å) [FeO₄ tetrahedron, angles 105 to 124°]. O1 has 2 Fe at 1.88 and 1.89 Å (129° apart) and 2 Ca at 2.33 Å. O2 has 2 Fe at 1.83 and 2.09 Å (140° apart) and 2 Ca at 2.30 and 2.45 Å. O3 has 2 Fe at 1.95 and 1.96 Å (160° apart) and 4 Ca (3 at 2.34 to 2.46 and 1 at 2.87 Å). The shortest Ca–Fe distance is 2.99 Å, Ca–Ca 3.22 Å and Fe–Fe 3.41 Å.", "Formation energy: −2.123 eV per atom, from fcc Ca (space group Fm-3m), hcp Fe (space group P6_3/mmc, antiferromagnetic in PBEsol, unlike the real metal; PBEsol puts this form 37 meV per atom lower than bcc Fe) and O₂ molecules.", "Magnetism: antiferromagnetic, with no net moment. Spins are opposed in all of the Fe2–Fe2 pairs at 3.41 Å and in all of the Fe1–Fe2 pairs at 3.68 Å. The spins form alternating (120) layers, 2.2 Å apart. The pairs that O bridges at over 140° are Fe–O–Fe at 3.85 Å (160°), all opposed. The moments within atomic spheres, whose radii are about 0.4 of each atom's shortest bond and so grow with it, are Fe1 ±3.38, Fe2 ±3.17, O2 ±0.12 μB.", "This is the lowest state found from 54 collinear starts. On one structure close to the final one, rougher runs with fewer k-points give the states these energies in meV per Fe, by the share of pairs that are opposed: this order (all of Fe2–Fe2 at 3.41 Å, all of Fe1–Fe2 at 3.68 Å and all of Fe1–Fe1 at 3.85 Å), −299; all of Fe2–Fe2 at 3.41 Å, half of Fe1–Fe2 at 3.68 Å and none of Fe1–Fe1 at 3.85 Å, −213; none of Fe2–Fe2 at 3.41 Å, all of Fe1–Fe2 at 3.68 Å and none of Fe1–Fe1 at 3.85 Å, −150; parallel, 0. With each relaxed and with the full k-points, this state lies 199 meV per Fe below parallel spins. The list leaves out further states, from −135 up.", "Band gap (PBEsol): 0.09 eV, indirect, from the zone-boundary point k = (0, 0, 0.5) to the zone-boundary point k = (0.5, 0, 0). The least direct gap is 0.15 eV, at the zone-boundary point k = (0, 0, 0.5). Here k is in the reciprocal axes of the conventional cell."]}, "run_times": {"this_calculation": ["The learned potential PET-OMat, first guess at the structure, which DFT may not use (36 atoms): 10 s on 4 vCPUs (AMD EPYC).", "PBEsol single point, 7 runs (36 atoms): from 16 s (50 k-points, light settings) to 2.0 min (18 k-points, spin-polarised) on 4 vCPUs, summing to 7.5 min.", "PBEsol single point, 58 runs (spin-polarised): from 13 s to 20 min (both of those: 36 atoms, 50 k-points, light settings) on 16 vCPUs, summing to 1.9 h.", "PBEsol relaxation, 10 runs (spin-polarised): from 2.6 min (36 atoms, 100 k-points, 7 steps) to 73 min (72 atoms, 48 k-points, 14 steps) on 16 vCPUs, summing to 3.0 h.", "PBEsol single point with band energies, 2 runs (36 atoms, 100 k-points, spin-polarised): 43 s (bands at 11 k-points) and 2.4 min (bands at 126 k-points) on 16 vCPUs.", "Together these used 81 vCPU-hours."]}}